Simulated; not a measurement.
{"formula": "YMg", "space_group": "Pm-3m", "property": "the elastic constants, and the bulk, shear and Young's moduli, in HSE06+D3", "method": {"name": "small strains in HSE06, starting from the crystal as relaxed in HSE06+D3", "program": "dft", "run_in": "HSE06+D3", "as_run": ["The DFT code strained the relaxed crystal in HSE06+D3. Its stresses are corrected for a coarse k-mesh by runs of r²SCAN+rVV10. r²SCAN has next to no gap there, so that correction is rough."], "in_general": "The crystal is relaxed in HSE06, with D3 dispersion if its ground state is in HSE06+D3 or has layers, chains or molecules, and strained slightly along each independent direction, in its magnetic order. Each cell's atoms are relaxed on a coarse k-mesh, and r²SCAN's change of stress on a fine one corrects for that, except in magnetic, correlated or nearly gapless insulators. The moduli are Hill's means at 0 K. The DFT code relaxes the crystal and each strained cell's atoms, and gives the stresses. Our own scripts combine them and fit the constants."}, "caution": "Some of these results are doubtful; see the notes after them.", "values": {"bulk_modulus_in_HSE06+D3_in_GPa": 47, "shear_modulus_in_HSE06+D3_in_GPa": 28, "Young's_modulus_in_HSE06+D3_in_GPa": 69}, "structure": {"cell": {"a": 3.738}, "sites": [["Y", "1a", 0, 0, 0], ["Mg", "1b", 0.5, 0.5, 0.5]], "relaxed_in": "HSE06+D3", "starting_structure": "a measured one from the Crystallography Open Database"}, "notes_on_the_results": {"notes": ["The DFT code strained the relaxed crystal in HSE06+D3. Its stresses are corrected for a coarse k-mesh by runs of r²SCAN+rVV10. r²SCAN has next to no gap there, so that correction is rough.", "Elastic constants in GPa (atoms relaxed under strains of about 2%): C₁₁ = 62.8, C₁₂ = 39.0, C₄₄ = 47.9.", "A polycrystal, by Hill's mean: bulk modulus 46.9 GPa, shear modulus 27.6 GPa, Young's modulus 69.2 GPa, Poisson's ratio 0.25. The crystal is so anisotropic that the mean is only a rough guide, since Reuss's and Voigt's bounds put the shear modulus between 21.7 and 33.5 GPa.", "With 1,372 k-points on the coarse mesh in place of 864, the bulk and shear moduli are 46.9 and 27.7 GPa, and single strains' stiffnesses move by up to 1%.", "Held at the hybrid's lattice and not its own, and with its atoms relaxed, r²SCAN+rVV10 gives a bulk modulus of 52.2 GPa and a shear modulus of 26.5 GPa."], "on_the_method": {"caveats": ["With 1,372 k-points on the coarse mesh in place of 864, the bulk and shear moduli are 46.9 and 27.7 GPa, and single strains' stiffnesses move by up to 1%."]}}, "run_times": {"this_calculation": ["r²SCAN+rVV10 relaxation in a fixed cell for the elastic constants, 3 runs (2 atoms, 22×22×22 k-mesh, 1 step): 3 to 22 s each on 16 vCPUs, summing to 32 s.", "HSE06+D3 relaxation in a fixed cell for the elastic constants, 2 runs (2 atoms, 864 k-points, 1 step): 41 to 48 s each on 16 vCPUs.", "r²SCAN+rVV10 single point for the elastic constants, 4 runs (2 atoms): from 3 s (1,372 k-points) to 5 s (864 k-points) on 4 vCPUs (AMD EPYC), summing to 15 s.", "r²SCAN+rVV10 single point for the elastic constants, 2 runs (2 atoms, 22×22×22 k-mesh): 5 to 8 s each on 16 vCPUs.", "HSE06+D3 single point for the elastic constants, 2 runs (2 atoms, 1,372 k-points): 37 to 75 s each on 16 vCPUs.", "Together these used 67 vCPU-minutes."]}}